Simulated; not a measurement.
{"formula": "Cs2SnIBrCl2", "space_group": "I4mm", "property": "Mössbauer parameters", "of": {"nucleus": "119Sn"}, "method": {"name": "r²SCAN+rVV10", "program": "dft", "known_error": "In our tests its isomer shifts missed 27 measured ones by 0.12 mm/s on average, and its splittings were typically a quarter off, and too large for tin(II)."}, "notes": ["The parameters are for atoms at rest. Velocities are for the γ ray of 23.87 keV. The splitting has the sign of eQVzz, for the excited level's tabulated quadrupole moment Q of −132 mb (Stone, IAEA, INDC(NDS)-0833, 2021).", "The isomer shift is against CaSnO₃ or SnO₂, from the density at the nucleus by a straight line that is fitted to the measured shifts of 27 sites. How well it ranks similar crystals hasn't been tested.", "Spin–orbit coupling is left out, which can move the gradients at and beside Sn and I. In our tests it moved some heavy elements' by next to nothing, and Bi's in Bi₂Se₃ by over half.", "The remaining notes are on the crystal's structure and ground state.", "The gap of a halide in r²SCAN+rVV10 is typically 25 to 35% too narrow, by our tests.", "With spin–orbit coupling a gap in r²SCAN+rVV10 is usually too narrow, so it needn't be nearer the real one than the gap without."], "structure": {"cell": {"a": 5.534, "c": 18.399}, "sites": [["Cs", "2a", 0, 0, 0], ["Cs", "2a", 0, 0, 0.2648], ["Sn", "2a", 0, 0, 0.6239], ["I", "2a", 0, 0, 0.7986], ["Br", "2a", 0, 0, 0.4664], ["Cl", "4b", 0, 0.5, 0.1272]], "relaxed_in": "r²SCAN+rVV10", "starting_structure": "a calculated one from the Open Quantum Materials Database"}, "values": {"sites": {"Sn": {"isomer_shift_mm_per_s": 4.17, "quadrupole_splitting_mm_per_s": 0.34, "Vzz_1e21_V_per_m2": -4.09, "asymmetry": 0, "Vzz_axis": "along c (towards a neighbouring Br)"}}}, "ground_state": {"method": "r²SCAN+rVV10", "program": "dft", "energy_above_hull_meV_per_atom": 7, "magnetic_order": "none"}, "notes_on_the_results": {"notes": ["By Löwdin's projections, Sn's valence shell holds 1.90 s and 1.46 p electrons, of which the p orbital along the axis of Vzz holds 0.54 electrons, and the two across it 0.46 each on average. These counts move charge from anions to cations, so they compare only between sites with like neighbours, and to about 0.03 electron. In our tests an imbalance of under 0.2 electron followed the gradient poorly. In a few test crystals an s electron was worth about +3.6 mm/s of shift, and a p electron −0.4."]}, "run_times": {"this_property": ["r²SCAN+rVV10 single point with electric field gradients (7 atoms, 147 k-points): 35 s on 4 vCPUs (Intel Xeon).", "r²SCAN+rVV10 single point (7 atoms, 147 k-points): 59 s on 4 vCPUs (Intel Xeon).", "Together these used 6.3 vCPU-minutes."]}}